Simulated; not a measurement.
{"formula": "CaSn2Te3", "space_group": "P-3m1", "property": "refractive index and optical absorption", "method": {"name": "r²SCAN+rVV10 by independent particles, moved to HSE06's gap, without excitons, local fields, phonons or spin–orbit coupling", "program": "dft", "known_error": "In our tests on 54 crystals with direct gaps over 1.2 eV, it missed the refractive index measured below the gap by 3% on average, while Abbe numbers were about a quarter too high, and absorption near the edge was often only half the measured."}, "notes": ["If p, d or f levels of Te form a band edge, spin–orbit coupling mixes them, which can brighten a weak or forbidden transition, though not one that parity forbids, and can shrink the spread between polarisations.", "The remaining notes are on the crystal's structure and ground state.", "Without spin–orbit coupling, a narrow gap in r²SCAN+rVV10 of a compound of Sb, Te, Hg or Tl can be too wide as well as too narrow.", "With spin–orbit coupling a gap in r²SCAN+rVV10 is usually too narrow, so it needn't be nearer the real one than the gap without."], "caution": "Some of these results are doubtful; see the notes after them.", "values": {"refractive_index_at_long_wavelengths": 4.07, "electronic_permittivity": 16.5, "refractive_index_at_589_nm": 5.78, "refractive_index_at_589_nm_by_polarisation": {"across c": 5.89, "along c": 5.55}, "birefringence_at_long_wavelengths": 0.227, "birefringence_at_589_nm": 0.342, "abbe_number": null, "onset_of_direct_absorption_at_1_per_μm_eV": 1.14, "onset_above_band_gap_eV": 0.22, "onset_of_direct_absorption_at_10_per_μm_eV": 1.68, "direct_absorption_at_589_nm_per_μm": 32, "efficiency_of_an_ideal_solar_cell_0.5_μm_thick_by_direct_absorption_percent": 25.1}, "structure": {"cell": {"a": 4.492, "c": 11.07}, "sites": [["Ca", "1a", 0, 0, 0], ["Sn", "2d", "1/3", "2/3", 0.3353], ["Te", "1b", 0, 0, 0.5], ["Te", "2d", "1/3", "2/3", 0.8336]], "relaxed_in": "r²SCAN+rVV10", "starting_structure": "a calculated one from the Open Quantum Materials Database"}, "ground_state": {"method": "r²SCAN+rVV10", "program": "dft", "energy_above_hull_meV_per_atom": 41, "magnetic_order": "none"}, "notes_on_the_results": {"notes": ["Every transition is moved up by 0.16 eV, which makes the least direct gap 0.92 eV, as in HSE06. That is also its band gap.", "The transition across r²SCAN+rVV10's least direct gap, at Γ, is weak: its Kane energy 2|p|²/m is 0.57 eV, as a mean over polarisations (0.00 across c and 1.7 along c). The first transition at that point whose mean Kane energy is 1 eV or more lies 0.20 eV higher.", "Some polarisation reaches 1 per μm at 1.13 eV, and at 1.29 eV all of them do, a spread of 0.16 eV. By axis, it is first reached at 1.13 eV across c and 1.29 eV along c.", "Up to 8 eV, the mean ε₂, smoothed by 0.1 eV, has a peak of 31 at 2.4 eV.", "Light of 589 nm lies above the direct gap, so the index there is the real part of a complex one, which we haven't tested and which can change fast with the wavelength. The mean index doesn't rise from 656 nm to 486, where it is 5.38 and 4.71, so it has no Abbe number.", "Sunlight (AM1.5G) offers 52.1 mA/cm² above the band gap of 0.92 eV, of which a film 500 nm thick on a mirror, with no reflection at its front, absorbs 43.6. With only the radiative loss of a perfect absorber with that gap, a film's efficiency would be 25.1%.", "Spin–orbit coupling, which is left out, narrows the least direct gap by 0.21 eV, and may move the onsets by as much.", "The onsets share the error of HSE06's gap. In our tests on 27 semiconductors to which it gave under 1 eV, HSE06 missed the measured gap by 0.2 eV on average.", "The remaining notes are on the crystal's structure and ground state.", "Another structure of this formula, one from Alexandria in space group Immm, lies 12 meV per atom below the crystal."]}, "run_times": {"this_property": ["HSE06 single point with band energies (6 atoms, 72 k-points, bands at 2 k-points): 23 s on 16 vCPUs (AMD EPYC).", "r²SCAN+rVV10 single point with independent-particle optics (6 atoms, 243 k-points, 83 bands, k·p interpolation between the k-points): 28 s on 4 vCPUs (AMD EPYC).", "r²SCAN+rVV10 single point with independent-particle optics (6 atoms, 243 k-points, 1 k-point for the optics, 16 empty bands): 15 s on 4 vCPUs (AMD EPYC).", "Together these used 9.0 vCPU-minutes."]}}